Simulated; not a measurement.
{"material": "amorphous La₂Si₂O₇ on InAlAs₂", "family": "amorphous insulators on silicon, germanium and other cubic channels", "design": {"channel": "InAlAs2", "host": "Si", "guest": "La", "share": 0.5, "nitrogen": 0}, "what": "one periodic stack of amorphous La₂Si₂O₇ and InAlAs₂(001), with two interfaces", "formula": "Al24In24La26As40O103Si26", "method": "A stack is periodic, with two abrupt interfaces on InAlAs₂(001), and has no native oxide, interlayer, hydrogen or fixed charge. Both of the channel's faces end in Al and In. The insulator has just enough extra anions to take the electrons of the faces' cut bonds. The channel is an unstrained, ordered cell of eight atoms, and not a random alloy. The insulator was melted and quenched between the faces by the learned potential PET-MAD, with every mass set to 25 u, under restraints that keep the channel whole, its back bonds free of anions, the anions apart and the film unpolarised. Then r²SCAN relaxed it for up to about eight steps at one k-point, with the channel's inner planes held, and lined up the two sides by the potentials at their atoms. The insulator's edges are medians over 6 cells of the glass alone, which PET-MAD quenched and r²SCAN relaxed. They are from PBE0 with 1/ε∞ of exact exchange, in one snapshot of PET-MAD's zero-point and 300 K vibrations. The channel's edges are HSE06's at r²SCAN's lattice, with the valence edge raised as spin–orbit coupling raises r²SCAN's. The code is our DFT code, but for the channel's lattice and spin–orbit shift and the glass's ε∞, which are VASP's.", "check_against_measurements": {"summary": "This method failed its check, against internal photoemission from one group on 12 channels and photoemission from seven groups on silicon. Between channels, a change in the insulator's conduction edge over the channel's valence edge was 0.68 eV off (root mean square), where 0.5 was allowed and predicting no change gives 0.70. A change of insulator was 0.69 eV off for electrons, against 0.64, and 0.87 for holes, against 0.92. Without silica, both were about twice as far off as predicting no change. Against internal photoemission, the conduction edges of insulators other than silica lay 0.5 eV too low on silicon, on average, and 0.5 eV too high on germanium. Barriers for holes were 0.7 eV too high on average, and Al₂O₃'s and HfO₂'s on silicon 0.9 to 2.3 eV too high. Nine of the alloy channels weren't compared, SiGe among them. The channel's gap, which the barrier for electrons subtracts, is unchecked, as are the density, the permittivity and the bonds.", "properties": {}}, "caveats": ["The potential feels no long-range field, and it sets where the ions near the interface end up, and so the interface's dipole. Melting eight pairs again in r²SCAN moved their mean barriers by up to 0.7 eV, and the standard errors leave that out.", "A stack has a gap if r²SCAN gives it over 0.3 eV at its one k-point. The others are averaged in, and the mean is unsound if they are the majority.", "By our own rule, a cell is partly crystallised if its cations' strongest Bragg peak is over half a perfect crystal's. Glassy ones have 0.15 to 0.4 of it, and some lie between.", "The hybrid's gaps of these glasses can miss those of real films by about 2 eV either way. Silica's is 9.9 eV against a measured 8.9 (Afanas'ev and Stesmans, 2000)."], "this_stack": {"electron_barrier_ev": 2.6, "hole_barrier_ev": 2.792, "r2scan_gap_at_one_k_point_ev": 1.6}, "mean_of_all_stacks": {"electron_barrier_ev": 2.53, "hole_barrier_ev": 2.861, "percent_with_a_gap": 100.0}, "partly_crystallised": false, "strongest_bragg_peak_of_the_cations": 0.259, "mean_atom_of_the_channel_faces": {"bonds_to_insulator_anions": 2.062, "bonds_to_insulator_cations": 0.062, "bonds_along_the_face": 0.0, "share_with_under_four_bonds": 0.062}, "largest_force_left_ev_angstrom": 0.13, "quench_ps": 14.1, "structure_from_learned_potential": {"lattice_angstrom": [[11.771, 0.0, 0.0], [0.0, 11.771, 0.0], [0.0, 0.0, 34.038]], "sites_fractional": [["Al", 0.0369, 0.9997, 0.4367], ["In", 0.2176, 0.2049, 0.421], ["Al", 0.0486, 0.4861, 0.4561], ["In", 0.2515, 0.704, 0.4268], ["Al", 0.5237, 0.015, 0.4383], ["In", 0.7335, 0.2144, 0.4234], ["Al", 0.6096, 0.4295, 0.4492], ["In", 0.7476, 0.7295, 0.4219], ["As", 0.1069, 0.3777, 0.3944], ["As", 0.3952, 0.1164, 0.39], ["As", 0.1246, 0.8626, 0.3909], ["As", 0.4082, 0.6005, 0.3897], ["As", 0.6204, 0.3625, 0.3822], ["As", 0.901, 0.1083, 0.3921], ["As", 0.607, 0.8738, 0.3918], ["As", 0.9049, 0.6172, 0.3871], ["Al", 0.9962, 0.2495, 0.3472], ["In", 0.2494, 0.9932, 0.3461], ["Al", 0.9999, 0.7507, 0.3452], ["In", 0.2525, 0.5021, 0.347], ["Al", 0.495, 0.2474, 0.3441], ["In", 0.7498, 0.995, 0.3469], ["Al", 0.4921, 0.7438, 0.3465], ["In", 0.7563, 0.5058, 0.3454], ["As", 0.1142, 0.125, 0.3026], ["As", 0.3858, 0.375, 0.3026], ["As", 0.1142, 0.625, 0.3026], ["As", 0.3858, 0.875, 0.3026], ["As", 0.6142, 0.125, 0.3026], ["As", 0.8858, 0.375, 0.3026], ["As", 0.6142, 0.625, 0.3026], ["As", 0.8858, 0.875, 0.3026], ["Al", 0.0, 0.0, 0.2594], ["In", 0.25, 0.25, 0.2594], ["Al", 0.0, 0.5, 0.2594], ["In", 0.25, 0.75, 0.2594], ["Al", 0.5, 0.0, 0.2594], ["In", 0.75, 0.25, 0.2594], ["Al", 0.5, 0.5, 0.2594], ["In", 0.75, 0.75, 0.2594], ["As", 0.1142, 0.375, 0.2161], ["As", 0.3858, 0.125, 0.2161], ["As", 0.1142, 0.875, 0.2161], ["As", 0.3858, 0.625, 0.2161], ["As", 0.6142, 0.375, 0.2161], ["As", 0.8858, 0.125, 0.2161], ["As", 0.6142, 0.875, 0.2161], ["As", 0.8858, 0.625, 0.2161], ["Al", 0.0, 0.25, 0.1729], ["In", 0.25, 0.0, 0.1729], ["Al", 0.0, 0.75, 0.1729], ["In", 0.25, 0.5, 0.1729], ["Al", 0.5, 0.25, 0.1729], ["In", 0.75, 0.0, 0.1729], ["Al", 0.5, 0.75, 0.1729], ["In", 0.75, 0.5, 0.1729], ["As", 0.1142, 0.125, 0.1297], ["As", 0.3858, 0.375, 0.1297], ["As", 0.1142, 0.625, 0.1297], ["As", 0.3858, 0.875, 0.1297], ["As", 0.6142, 0.125, 0.1297], ["As", 0.8858, 0.375, 0.1297], ["As", 0.6142, 0.625, 0.1297], ["As", 0.8858, 0.875, 0.1297], ["Al", 0.9961, 0.005, 0.0903], ["In", 0.2517, 0.2478, 0.0848], ["Al", 0.0072, 0.4927, 0.087], ["In", 0.2509, 0.75, 0.0856], ["Al", 0.4932, 0.0058, 0.0856], ["In", 0.7428, 0.2553, 0.0867], ["Al", 0.4995, 0.503, 0.0866], ["In", 0.7514, 0.7491, 0.0871], ["As", 0.1183, 0.3727, 0.0394], ["As", 0.381, 0.1241, 0.0362], ["As", 0.0985, 0.877, 0.0474], ["As", 0.3984, 0.6347, 0.0419], ["As", 0.6082, 0.3774, 0.0411], ["As", 0.8864, 0.13, 0.0482], ["As", 0.6152, 0.8831, 0.0449], ["As", 0.8972, 0.6219, 0.0471], ["Al", 0.9962, 0.2407, 0.9994], ["In", 0.2026, 0.0139, 0.0017], ["Al", 0.9786, 0.7644, 0.0019], ["In", 0.2849, 0.4823, 0.0039], ["Al", 0.4871, 0.2752, 0.9918], ["In", 0.7879, 0.9679, 0.0087], ["Al", 0.5391, 0.7447, 0.9978], ["In", 0.7427, 0.5208, 0.0068], ["O", 0.0339, 0.4665, 0.9164], ["La", 0.7074, 0.7172, 0.82], ["Si", 0.0431, 0.8011, 0.9192], ["O", 0.6045, 0.7848, 0.5976], ["O", 0.0727, 0.75, 0.9626], ["O", 0.9115, 0.5116, 0.4729], ["Si", 0.968, 0.0631, 0.9396], ["La", 0.3029, 0.7426, 0.9339], ["O", 0.7012, 0.8207, 0.7078], ["O", 0.0185, 0.56, 0.7194], ["O", 0.6533, 0.0026, 0.6088], ["O", 0.2116, 0.348, 0.7686], ["O", 0.2609, 0.5601, 0.9502], ["Si", 0.0559, 0.5292, 0.6754], ["O", 0.2656, 0.6473, 0.7983], ["La", 0.331, 0.4609, 0.8037], ["Si", 0.3229, 0.9058, 0.6341], ["Si", 0.6114, 0.886, 0.7364], ["Si", 0.6509, 0.9635, 0.8693], ["O", 0.7402, 0.8584, 0.8725], ["O", 0.0766, 0.9136, 0.8011], ["O", 0.8329, 0.3719, 0.8979], ["O", 0.079, 0.122, 0.5791], ["O", 0.15, 0.4217, 0.5775], ["Si", 0.6547, 0.897, 0.5773], ["La", 0.2557, 0.4026, 0.909], ["O", 0.1124, 0.4065, 0.6652], ["Si", 0.8317, 0.4291, 0.8526], ["Si", 0.7901, 0.568, 0.4831], ["O", 0.3937, 0.0698, 0.7374], ["O", 0.9159, 0.3181, 0.9657], ["O", 0.7537, 0.5182, 0.5254], ["O", 0.1962, 0.8034, 0.5148], ["O", 0.5048, 0.1546, 0.5824], ["Si", 0.0635, 0.4638, 0.5431], ["O", 0.928, 0.1303, 0.8121], ["O", 0.3041, 0.2289, 0.8367], ["La", 0.9291, 0.9849, 0.8525], ["O", 0.2973, 0.9557, 0.6781], ["O", 0.996, 0.2827, 0.7375], ["O", 0.0024, 0.8575, 0.5602], ["Si", 0.3761, 0.1639, 0.5639], ["Si", 0.9874, 0.825, 0.7793], ["O", 0.1538, 0.1024, 0.7667], ["O", 0.365, 0.0647, 0.8822], ["O", 0.4974, 0.4078, 0.482], ["O", 0.1137, 0.4212, 0.4996], ["O", 0.7865, 0.8835, 0.5656], ["Si", 0.4144, 0.4701, 0.6994], ["O", 0.5789, 0.9488, 0.5402], ["O", 0.138, 0.0922, 0.4579], ["O", 0.12, 0.6151, 0.4549], ["Si", 0.1742, 0.0151, 0.8018], ["O", 0.7329, 0.3096, 0.5568], ["O", 0.1477, 0.773, 0.8901], ["Si", 0.916, 0.4244, 0.934], ["Si", 0.3096, 0.7279, 0.5213], ["O", 0.9422, 0.541, 0.6476], ["O", 0.8755, 0.7048, 0.599], ["La", 0.1208, 0.9882, 0.5262], ["Si", 0.8805, 0.2482, 0.7143], ["O", 0.6456, 0.6532, 0.9832], ["Si", 0.8332, 0.5969, 0.6241], ["O", 0.4376, 0.9694, 0.6187], ["O", 0.9401, 0.3963, 0.553], ["La", 0.7551, 0.7007, 0.9249], ["La", 0.0476, 0.5956, 0.8521], ["O", 0.3438, 0.6629, 0.4809], ["O", 0.213, 0.959, 0.6095], ["O", 0.0536, 0.1185, 0.9733], ["O", 0.569, 0.2004, 0.9584], ["O", 0.5754, 0.8017, 0.7723], ["O", 0.119, 0.1319, 0.6538], ["O", 0.2862, 0.1677, 0.6001], ["O", 0.3621, 0.0424, 0.539], ["O", 0.524, 0.5919, 0.8181], ["La", 0.0071, 0.3023, 0.6169], ["O", 0.2998, 0.9662, 0.8084], ["La", 0.5292, 0.2252, 0.7136], ["O", 0.8054, 0.7059, 0.4825], ["O", 0.3109, 0.6182, 0.5516], ["O", 0.991, 0.8392, 0.7313], ["O", 0.7372, 0.3545, 0.8299], ["O", 0.9545, 0.4171, 0.8318], ["La", 0.4492, 0.1018, 0.8113], ["O", 0.9157, 0.9048, 0.6325], ["O", 0.9949, 0.9281, 0.4785], ["O", 0.8546, 0.8218, 0.9829], ["La", 0.19, 0.6772, 0.7379], ["O", 0.5577, 0.2449, 0.7819], ["O", 0.8627, 0.1088, 0.7217], ["O", 0.0447, 0.5966, 0.545], ["O", 0.0176, 0.9409, 0.9237], ["O", 0.3798, 0.2718, 0.5355], ["O", 0.4989, 0.8915, 0.7051], ["O", 0.8194, 0.5673, 0.8564], ["O", 0.2024, 0.2113, 0.9071], ["O", 0.7555, 0.6028, 0.7667], ["La", 0.0017, 0.7322, 0.4999], ["O", 0.3747, 0.3534, 0.9744], ["O", 0.8349, 0.5242, 0.9529], ["Si", 0.2559, 0.1433, 0.8713], ["La", 0.5957, 0.2447, 0.5153], ["Si", 0.8011, 0.4258, 0.5566], ["La", 0.3962, 0.7886, 0.81], ["La", 0.4466, 0.0199, 0.9442], ["O", 0.864, 0.851, 0.7979], ["O", 0.62, 0.0094, 0.9129], ["Si", 0.8988, 0.8411, 0.5905], ["O", 0.5477, 0.1347, 0.6585], ["O", 0.7414, 0.6324, 0.6572], ["O", 0.3672, 0.3409, 0.6902], ["O", 0.6354, 0.0131, 0.7524], ["O", 0.6152, 0.1162, 0.4575], ["Si", 0.4503, 0.9389, 0.5227], ["O", 0.9357, 0.7448, 0.8975], ["La", 0.7336, 0.1853, 0.917], ["O", 0.1829, 0.4557, 0.8471], ["O", 0.4029, 0.6992, 0.8735], ["O", 0.0275, 0.6974, 0.7887], ["O", 0.1474, 0.6282, 0.664], ["La", 0.9745, 0.996, 0.6856], ["Si", 0.5367, 0.0672, 0.6192], ["O", 0.4481, 0.9519, 0.4759], ["O", 0.4319, 0.5501, 0.6598], ["La", 0.8461, 0.6765, 0.7168], ["O", 0.6856, 0.5576, 0.4514], ["O", 0.7645, 0.3022, 0.7345], ["O", 0.7254, 0.0735, 0.8529], ["O", 0.61, 0.6286, 0.8867], ["O", 0.4796, 0.8192, 0.9595], ["O", 0.4033, 0.8183, 0.5375], ["La", 0.651, 0.4409, 0.7759], ["O", 0.4248, 0.4743, 0.8739], ["O", 0.5449, 0.936, 0.8412], ["La", 0.1902, 0.2565, 0.7138], ["O", 0.8379, 0.0551, 0.9574], ["La", 0.7549, 0.1463, 0.7847], ["O", 0.8939, 0.261, 0.6671], ["La", 0.0735, 0.2736, 0.8095], ["Si", 0.3725, 0.9442, 0.7187], ["Si", 0.1731, 0.0932, 0.6121], ["O", 0.3145, 0.8417, 0.7432], ["La", 0.3271, 0.463, 0.5048], ["O", 0.2718, 0.9369, 0.9543], ["La", 0.2716, 0.5764, 0.6173], ["O", 0.9384, 0.1346, 0.9007], ["Si", 0.4913, 0.5925, 0.8664], ["O", 0.3313, 0.5363, 0.7297], ["O", 0.7889, 0.4898, 0.5988], ["La", 0.5576, 0.7282, 0.6569], ["O", 0.3429, 0.7715, 0.6328], ["O", 0.5364, 0.4414, 0.7204], ["O", 0.1479, 0.0762, 0.846], ["O", 0.7088, 0.3307, 0.4697]]}, "structure_after_r2scan": {"lattice_angstrom": [[11.771, 0.0, 0.0], [0.0, 11.771, 0.0], [0.0, 0.0, 34.038]], "sites_fractional": [["Al", 0.0366, 0.0029, 0.4358], ["In", 0.2224, 0.2074, 0.4217], ["Al", 0.0439, 0.4879, 0.4546], ["In", 0.2492, 0.7036, 0.4281], ["Al", 0.525, 0.0141, 0.4377], ["In", 0.7327, 0.2177, 0.4225], ["Al", 0.6012, 0.4311, 0.4483], ["In", 0.7414, 0.7268, 0.4201], ["As", 0.109, 0.376, 0.3941], ["As", 0.396, 0.1169, 0.3898], ["As", 0.1241, 0.8622, 0.391], ["As", 0.4076, 0.6045, 0.3901], ["As", 0.618, 0.3628, 0.3813], ["As", 0.9007, 0.112, 0.3918], ["As", 0.6057, 0.8731, 0.3905], ["As", 0.9012, 0.6183, 0.3859], ["Al", 0.9973, 0.2498, 0.3469], ["In", 0.2494, 0.9933, 0.3464], ["Al", 0.9997, 0.7509, 0.345], ["In", 0.2537, 0.5027, 0.3477], ["Al", 0.4944, 0.2463, 0.3436], ["In", 0.7505, 0.9956, 0.347], ["Al", 0.4909, 0.7433, 0.3459], ["In", 0.7549, 0.5048, 0.345], ["As", 0.1142, 0.125, 0.3026], ["As", 0.3858, 0.375, 0.3026], ["As", 0.1142, 0.625, 0.3026], ["As", 0.3858, 0.875, 0.3026], ["As", 0.6142, 0.125, 0.3026], ["As", 0.8858, 0.375, 0.3026], ["As", 0.6142, 0.625, 0.3026], ["As", 0.8858, 0.875, 0.3026], ["Al", 0.0, 0.0, 0.2594], ["In", 0.25, 0.25, 0.2594], ["Al", 0.0, 0.5, 0.2594], ["In", 0.25, 0.75, 0.2594], ["Al", 0.5, 0.0, 0.2594], ["In", 0.75, 0.25, 0.2594], ["Al", 0.5, 0.5, 0.2594], ["In", 0.75, 0.75, 0.2594], ["As", 0.1142, 0.375, 0.2161], ["As", 0.3858, 0.125, 0.2161], ["As", 0.1142, 0.875, 0.2161], ["As", 0.3858, 0.625, 0.2161], ["As", 0.6142, 0.375, 0.2161], ["As", 0.8858, 0.125, 0.2161], ["As", 0.6142, 0.875, 0.2161], ["As", 0.8858, 0.625, 0.2161], ["Al", 0.0, 0.25, 0.1729], ["In", 0.25, 0.0, 0.1729], ["Al", 0.0, 0.75, 0.1729], ["In", 0.25, 0.5, 0.1729], ["Al", 0.5, 0.25, 0.1729], ["In", 0.75, 0.0, 0.1729], ["Al", 0.5, 0.75, 0.1729], ["In", 0.75, 0.5, 0.1729], ["As", 0.1142, 0.125, 0.1297], ["As", 0.3858, 0.375, 0.1297], ["As", 0.1142, 0.625, 0.1297], ["As", 0.3858, 0.875, 0.1297], ["As", 0.6142, 0.125, 0.1297], ["As", 0.8858, 0.375, 0.1297], ["As", 0.6142, 0.625, 0.1297], ["As", 0.8858, 0.875, 0.1297], ["Al", 0.9948, 0.0058, 0.0896], ["In", 0.2492, 0.2493, 0.0851], ["Al", 0.0032, 0.4956, 0.0866], ["In", 0.2483, 0.7526, 0.0859], ["Al", 0.4918, 0.0068, 0.0853], ["In", 0.7408, 0.2573, 0.0865], ["Al", 0.4994, 0.5024, 0.0864], ["In", 0.7506, 0.7509, 0.0872], ["As", 0.1112, 0.371, 0.0404], ["As", 0.378, 0.1264, 0.0368], ["As", 0.0954, 0.8777, 0.046], ["As", 0.3967, 0.6364, 0.0437], ["As", 0.6041, 0.3761, 0.0398], ["As", 0.8826, 0.1304, 0.0478], ["As", 0.6136, 0.8833, 0.0455], ["As", 0.893, 0.6247, 0.046], ["Al", 0.9851, 0.246, 0.9989], ["In", 0.1959, 0.0239, 0.0017], ["Al", 0.9697, 0.7693, 0.0003], ["In", 0.2809, 0.4818, 0.0077], ["Al", 0.4781, 0.274, 0.9906], ["In", 0.7802, 0.9723, 0.007], ["Al", 0.5311, 0.7489, 0.9987], ["In", 0.7318, 0.5287, 0.0068], ["O", 0.0152, 0.475, 0.9152], ["La", 0.6557, 0.6935, 0.8214], ["Si", 0.0364, 0.815, 0.9166], ["O", 0.6007, 0.7735, 0.5965], ["O", 0.0617, 0.7615, 0.9601], ["O", 0.9047, 0.507, 0.4701], ["Si", 0.9573, 0.0744, 0.9376], ["La", 0.2809, 0.7465, 0.942], ["O", 0.6554, 0.7963, 0.7128], ["O", 0.9868, 0.5606, 0.7151], ["O", 0.6454, 0.9862, 0.6126], ["O", 0.1788, 0.3633, 0.7699], ["O", 0.2366, 0.5643, 0.9572], ["Si", 0.0403, 0.5306, 0.6729], ["O", 0.2157, 0.6412, 0.8055], ["La", 0.3105, 0.4551, 0.8084], ["Si", 0.312, 0.9054, 0.6341], ["Si", 0.5599, 0.8595, 0.7396], ["Si", 0.635, 0.9514, 0.8677], ["O", 0.7272, 0.8487, 0.8664], ["O", 0.0654, 0.9204, 0.8025], ["O", 0.8151, 0.377, 0.8981], ["O", 0.0855, 0.1313, 0.5761], ["O", 0.1476, 0.4283, 0.5751], ["Si", 0.6512, 0.8886, 0.5785], ["La", 0.2244, 0.4115, 0.9133], ["O", 0.1076, 0.4115, 0.6656], ["Si", 0.8003, 0.45, 0.8557], ["Si", 0.7854, 0.5667, 0.4806], ["O", 0.363, 0.0622, 0.7323], ["O", 0.9063, 0.3266, 0.9661], ["O", 0.747, 0.5202, 0.523], ["O", 0.1948, 0.8039, 0.5137], ["O", 0.5102, 0.1457, 0.5835], ["Si", 0.0576, 0.4698, 0.5416], ["O", 0.9011, 0.134, 0.8118], ["O", 0.3112, 0.2331, 0.8313], ["La", 0.9099, 0.9873, 0.8518], ["O", 0.2587, 0.9364, 0.6778], ["O", 0.9752, 0.2844, 0.7364], ["O", 0.999, 0.8589, 0.5577], ["Si", 0.3841, 0.1589, 0.564], ["Si", 0.9737, 0.8422, 0.777], ["O", 0.1336, 0.1076, 0.7643], ["O", 0.3593, 0.073, 0.8793], ["O", 0.4892, 0.4077, 0.4807], ["O", 0.1083, 0.4245, 0.4984], ["O", 0.7834, 0.882, 0.5665], ["Si", 0.4035, 0.4726, 0.7057], ["O", 0.5783, 0.9437, 0.5413], ["O", 0.139, 0.0935, 0.457], ["O", 0.1095, 0.6192, 0.4518], ["Si", 0.1615, 0.0262, 0.8005], ["O", 0.7282, 0.3144, 0.5558], ["O", 0.1443, 0.7836, 0.8896], ["Si", 0.8994, 0.4301, 0.9338], ["Si", 0.3052, 0.725, 0.5219], ["O", 0.9425, 0.5257, 0.6386], ["O", 0.8766, 0.7045, 0.5986], ["La", 0.1205, 0.99, 0.5258], ["Si", 0.8776, 0.2287, 0.7088], ["O", 0.6358, 0.659, 0.982], ["Si", 0.8303, 0.5975, 0.6232], ["O", 0.428, 0.9777, 0.6269], ["O", 0.9329, 0.4062, 0.5533], ["La", 0.7475, 0.7043, 0.9225], ["La", 0.0315, 0.6029, 0.8504], ["O", 0.3348, 0.6536, 0.4822], ["O", 0.2107, 0.9657, 0.6068], ["O", 0.0438, 0.1293, 0.971], ["O", 0.5557, 0.1986, 0.9556], ["O", 0.5197, 0.7827, 0.7761], ["O", 0.1262, 0.1421, 0.6513], ["O", 0.2934, 0.1729, 0.5993], ["O", 0.3646, 0.0378, 0.5395], ["O", 0.4714, 0.6049, 0.8245], ["La", 0.0068, 0.3074, 0.6151], ["O", 0.2874, 0.9769, 0.8068], ["La", 0.4988, 0.2133, 0.7139], ["O", 0.8016, 0.7049, 0.4799], ["O", 0.3046, 0.6198, 0.5539], ["O", 0.997, 0.8382, 0.7296], ["O", 0.6828, 0.4077, 0.8371], ["O", 0.9083, 0.4265, 0.827], ["La", 0.4546, 0.0893, 0.8118], ["O", 0.9239, 0.9019, 0.6308], ["O", 0.9928, 0.9331, 0.4776], ["O", 0.8457, 0.826, 0.9814], ["La", 0.1624, 0.6669, 0.7413], ["O", 0.5696, 0.2196, 0.778], ["O", 0.8853, 0.0879, 0.714], ["O", 0.0386, 0.6023, 0.5418], ["O", 0.01, 0.954, 0.9215], ["O", 0.3889, 0.2657, 0.535], ["O", 0.4552, 0.8692, 0.7064], ["O", 0.8093, 0.5863, 0.8644], ["O", 0.2011, 0.2209, 0.9033], ["O", 0.7319, 0.5944, 0.7691], ["La", 0.9962, 0.7376, 0.4976], ["O", 0.3648, 0.3552, 0.9759], ["O", 0.8215, 0.5309, 0.9529], ["Si", 0.2544, 0.1563, 0.8667], ["La", 0.5978, 0.2417, 0.5144], ["Si", 0.7926, 0.4328, 0.5561], ["La", 0.3475, 0.7847, 0.8191], ["La", 0.4359, 0.0196, 0.9405], ["O", 0.848, 0.8904, 0.7871], ["O", 0.6186, 0.9974, 0.9126], ["Si", 0.8989, 0.8395, 0.5893], ["O", 0.5611, 0.1404, 0.6593], ["O", 0.75, 0.6352, 0.6595], ["O", 0.3493, 0.3463, 0.6953], ["O", 0.5897, 0.9859, 0.7549], ["O", 0.6187, 0.1145, 0.4557], ["Si", 0.4517, 0.9348, 0.5225], ["O", 0.9288, 0.7636, 0.894], ["La", 0.7158, 0.1843, 0.913], ["O", 0.1533, 0.4453, 0.8487], ["O", 0.3749, 0.7019, 0.8835], ["O", 0.9859, 0.7101, 0.7893], ["O", 0.1313, 0.6333, 0.665], ["La", 0.0136, 0.9796, 0.6803], ["Si", 0.5372, 0.0643, 0.6225], ["O", 0.452, 0.9514, 0.4758], ["O", 0.4226, 0.5496, 0.6651], ["La", 0.8274, 0.6863, 0.7234], ["O", 0.6796, 0.5582, 0.4491], ["O", 0.7519, 0.2587, 0.7273], ["O", 0.6936, 0.0646, 0.847], ["O", 0.5866, 0.6272, 0.8884], ["O", 0.4609, 0.8247, 0.9632], ["O", 0.4031, 0.814, 0.5359], ["La", 0.6755, 0.402, 0.7699], ["O", 0.3946, 0.4762, 0.881], ["O", 0.5196, 0.9147, 0.8457], ["La", 0.1706, 0.2632, 0.716], ["O", 0.8282, 0.0639, 0.9562], ["La", 0.7532, 0.0873, 0.7711], ["O", 0.8934, 0.2577, 0.6629], ["La", 0.0396, 0.2831, 0.8096], ["Si", 0.3331, 0.9323, 0.7194], ["Si", 0.1778, 0.1026, 0.6096], ["O", 0.2677, 0.84, 0.7463], ["La", 0.3244, 0.4576, 0.5091], ["O", 0.2583, 0.9497, 0.9534], ["La", 0.2623, 0.5795, 0.6202], ["O", 0.9217, 0.1423, 0.8983], ["Si", 0.4596, 0.5949, 0.8733], ["O", 0.3213, 0.5426, 0.7353], ["O", 0.7686, 0.5017, 0.5967], ["La", 0.5498, 0.72, 0.6562], ["O", 0.3355, 0.7725, 0.6295], ["O", 0.5225, 0.4343, 0.7273], ["O", 0.1396, 0.0945, 0.8432], ["O", 0.7027, 0.3339, 0.4684]]}, "definitions": "The barrier for holes is the channel's valence edge less the insulator's, and that for electrons is the insulator's conduction edge less the channel's. By our own rule, the glass's valence edge passes over one filled level for every 20 anions, which in oxides usually puts it 0.2 to 0.7 eV under the highest, and with nitrogen can put it further. Its conduction edge passes over up to as many empty levels that are spread over fewer than ten atoms.", "run_times": ["r²SCAN and HSE06 on the channel's crystal in our DFT code (8 atoms): 322 s on 16 vCPUs (Intel Xeon).", "melt, quench and vibrations of the glass with PET-MAD, 6 runs (99 atoms): 2,179 to 2,580 s each on 4 vCPUs (AMD EPYC).", "r²SCAN relaxation of the glass in our DFT code, 6 runs (99 atoms): 121 to 336 s each on 16 vCPUs (AMD EPYC, Intel Xeon).", "levels of the glass in our DFT code, once with HSE06 and twice with dielectric-dependent PBE0, 6 runs (99 atoms): 197 to 767 s each on 16 vCPUs (AMD EPYC, Intel Xeon).", "melt and quench of the insulator on the channel with PET-MAD, 10 runs (243 atoms): 858 to 1,588 s each on 16 vCPUs (AMD EPYC, Intel Xeon).", "r²SCAN relaxation of the stack in our DFT code, 10 runs (243 atoms): 388 to 1,106 s each on 16 vCPUs (AMD EPYC, Intel Xeon)."]}